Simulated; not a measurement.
{"formula": "EuSn2I6", "space_group": "R-3m", "property": "relaxed structure and formation energy", "method": {"name": "r²SCAN+rVV10", "program": "our DFT code", "known_error": "On layered crystals in our tests, it missed measured formation enthalpies by 0.08 eV per atom and volumes by 1.9% on average. Its competing phases and elements may have used any of our builds. Put on one zero, their energies agreed within 0.13 meV per atom in nine of ten, but about one magnetic run in fifty ended in another state."}, "notes": ["A learned potential took the relaxation's first steps, and DFT finished it. No distortion of lower symmetry was looked for, except any that an order of spins or orbitals brings, so the crystal may be unstable against one.", "The values with spin–orbit coupling rest on a further run, with no atom moved and the spins started along c. All the others leave it out. In our tests on six compounds, our DFT code and VASP differed by 0.01 eV per atom on average in the coupling's effect on the formation energy.", "The hull is built from a list of measured and predicted phases of these elements, in the same method. Most of those were relaxed by a learned potential and then loosely by DFT, which in a few left the potential's cell as it was.", "A label such as I1 counts that element's sites, in the structure's order.", "Through its 6 I, Eu shares edges with 6 Eu. Through its 6 I, Sn shares edges with 6 Sn.", "r²SCAN can make the volume of a compound of divalent Eu 5% too small.", "Its two gaps alone don't show whether spin–orbit coupling has inverted the bands.", "With spin–orbit coupling a gap in r²SCAN+rVV10 is usually too narrow, unless the bands are inverted, so it needn't be nearer the real one than the gap without.", "r²SCAN+rVV10 can choose the wrong magnetic order, or give one to a crystal that really has none."], "caution": "Some of these results are doubtful; see the notes after them.", "structure": {"cell": {"a": 4.53, "c": 63.237}, "sites": [["Eu", "3a", 0, 0, 0], ["Sn", "6c", 0, 0, 0.445], ["I", "6c", 0, 0, 0.0827], ["I", "6c", 0, 0, 0.1927], ["I", "6c", 0, 0, 0.3037]], "relaxed_in": "r²SCAN+rVV10", "before_relaxation": {"source": "a calculated one, made by putting other elements into a structure from the Materials Project or the Crystallography Open Database and relaxing it with the learned potential PET-OMat", "space_group": "R-3m", "cell": {"a": 4.636, "c": 67.615}, "sites": [["Eu", "3a", 0, 0, 0], ["Sn", "6c", 0, 0, 0.4444], ["I", "6c", 0, 0, 0.0842], ["I", "6c", 0, 0, 0.1956], ["I", "6c", 0, 0, 0.3062]]}}, "values": {"formation_energy_eV_per_atom": -0.961, "energy_above_hull_meV_per_atom": 6, "cohesive_energy_eV_per_atom": 2.97, "band_gap_eV": 0.36, "gap_is_direct": true, "least_direct_gap_eV": 0.36, "density_g_per_cm3": 5.1, "volume_Å3_per_atom": 41.62, "magnetic_order": "ferromagnetic", "kind_of_order_is_decided_in_this_method": false, "net_moment_μB_per_formula_unit": 7.0, "formation_energy_with_spin_orbit_eV_per_atom": -0.94, "band_gap_with_spin_orbit_eV": 0.12, "dimensions_of_bonding": 2, "is_polar": false, "nearest_neighbours_Å": {"Sn–I": 3.19, "Eu–I": 3.22}, "neighbours": {"Eu": "6 I at 3.22 Å [EuI₆ octahedron]", "Sn": "6 I at 3.19 Å [SnI₆ octahedron]", "I1": "3 Sn at 3.19 Å", "I2": "3 Sn at 3.19 Å", "I3": "3 Eu at 3.22 Å"}, "lowest_mixture_of_other_formulas": [{"formula": "SnI2", "space_group": "P3m1", "share_of_atoms": 0.667, "formation_energy_eV_per_atom": -0.523, "structure_is_by_analogy": true}, {"formula": "EuI2", "space_group": "Pnma", "share_of_atoms": 0.333, "formation_energy_eV_per_atom": -1.856, "structure_is_from": "the Materials Project"}], "energy_above_that_mixture_meV_per_atom": 6}, "notes_on_the_results": {"notes": ["The strongest bonds, judged by their lengths, form layers, and the shortest contact between those is I–I at 4.20 Å.", "The formation energy is relative to distorted bcc Eu (antiferromagnetic in r²SCAN+rVV10), grey Sn and solid I₂.", "Another structure of this formula, one built by analogy with a form of CaSn₂I₆, in space group C2/m, lies 2 meV per atom below the crystal, which counts as a tie, and has nearly the same volume.", "The magnetic order is undecided, since the lowest states are too close to rank with confidence.", "The band gap is direct, at Γ. Both edges of the gap belong to the majority spin. r²SCAN puts europium's filled 4f states too high, so the real gap may be much wider than r²SCAN's."]}, "run_times": {"relaxation_and_ground_state": ["Our DFT code, r²SCAN+rVV10 single point, 5 runs (spin-polarised): from 10 s (9 atoms, 64 k-points, light settings) to 28 s (18 atoms, 32 k-points, light settings) on 4 vCPUs, summing to 1.9 min.", "Our DFT code, r²SCAN+rVV10 single point, 4 runs (spin-polarised, light settings): from 7 s (18 atoms, 49 k-points) to 34 s (36 atoms, 32 k-points) on 16 vCPUs (AMD EPYC), summing to 72 s.", "Our DFT code, r²SCAN+rVV10 relaxation, 2 runs (9 atoms, spin-polarised): 29 s (64 k-points, 2 steps) and 38 s (49 k-points, 7 steps) on 4 vCPUs.", "Our DFT code, r²SCAN+rVV10 relaxation, 2 runs (spin-polarised, 2 steps): 12 s (9 atoms, 128 k-points) and 19 s (18 atoms, 64 k-points) on 16 vCPUs (AMD EPYC).", "Our DFT code, r²SCAN+rVV10 single point with band energies, 2 runs (9 atoms, 128 k-points, spin-polarised): 10 s (bands at 8 k-points) and 40 s (bands at 58 k-points) on 16 vCPUs.", "Our DFT code, r²SCAN+rVV10 single point with band energies (9 atoms, 49 k-points, bands at 11 k-points, spin-polarised): 15 s on 4 vCPUs (Intel Xeon 6975P-C).", "Our DFT code, r²SCAN+rVV10+SOC single point with band energies (9 atoms, 49 k-points, bands at 11 k-points): 8.4 min on 4 vCPUs (Intel Xeon 6975P-C).", "Our DFT code, r²SCAN+rVV10+SOC single point with band energies (9 atoms, 49 k-points, with a search for the band edges over many further k-points): 4.1 min on 16 vCPUs (AMD EPYC).", "Together these used 2.6 vCPU-hours."]}}